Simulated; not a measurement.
{"material": "amorphous Ta₄₃Zr₂₇Bi₂₄Ga₆ oxide", "family": "optical oxide films and glasses", "design": {"base": "Ta", "second": "Bi", "second_percent": 24, "third": "Zr", "third_percent": 27, "fourth": "Ga", "fourth_percent": 6}, "nominal_atomic_percent": {"Bi": 7.83, "Ga": 1.96, "O": 67.37, "Ta": 14.03, "Zr": 8.81}, "method": "One cell of this glass, which learned potentials quenched from the melt and DFT then relaxed. One cell's values scatter about the glass's. Springs kept the hot anions from pairing. So fast a quench leaves more disorder than a real glass has, and the composition may really crystallise or unmix. VASP then calculated the cells in r²SCAN+rVV10 at one k-point, without spin. A cell counts as relaxed if no force is over 0.15 eV/Å. A learned potential proposes how the ions follow a strain or a field, and directions in which it slides are pinned. That can leave one cell's modulus a fifth too high. The moduli are Voigt's averages, an upper bound. Neighbours are counted within 1.32 times the cation's usual distance to its three nearest anions, and their means are over the cations. The mean bond length averages each kind of bond's median. The formation energy is from the elements' crystals and molecules, whose runs had their own cutoff and k-meshes, with no correction. The electrons' responses are plain r²SCAN's. ε∞ and the Born charges are from our DFT code, by perturbation theory on a 3×3×3 mesh, and the ions' part of κ from its r²SCAN+rVV10 forces at one k-point. For the charges and the ions' part, our DFT code first relaxed each cell's atoms and volume again, in r²SCAN+rVV10. ε∞, the other values and any relaxed structure shown are of the cells as VASP had relaxed them. The spectrum is VASP's, of independent electrons on a 2×2×2 mesh, with the empty bands raised by HSE06's shift. Tauc's line is fitted where α is 30,000 to 200,000 per cm, and no gap is given where it ends well below the cells' lowest transitions. The index is at 633 nm, from our DFT code's ε∞, with that spectrum's dispersion.", "check_against_measurements": {"summary": "Against measurements on dense films and bulk glasses of oxides and oxynitrides, this method's mean error, and its root-mean-square error in a change, were: density 1% low and 5% (45 cases); Young's modulus 18% low and 21% (29 cases); index 1% high and 3% (34 cases); dielectric constant κ 3% low and 37% (76 cases); Tauc gap 13% low and 23% (31 cases, and 1 with no value). Over amorphous materials of all sorts, they were 1% high and 2% for 50 bond lengths, and 1% high and 13% for 53 coordination numbers. No formation energy or thermal conductivity was compared. Those cases had ε∞, the Born charges and the forces from VASP, so the index and κ with our DFT code's haven't been compared with measurements.", "properties": {"density": {"bar": "met", "least_change_taken_as_resolved": "12%"}, "Young's modulus": {"bar": "missed, with an error in a change of 21% (23% among films), against a bar of 11% and 64% for predicting no change", "least_change_taken_as_resolved": "26%"}, "refractive index": {"bar": "missed, with an error in a change of 4.1% among films, against a bar of 3.5% and 19% for predicting no change", "least_change_taken_as_resolved": "7%"}, "dielectric constant κ": {"bar": "missed, with an error in a change of 37% (45% among films), against a bar of 15% and 90% for predicting no change", "least_change_taken_as_resolved": "57%"}, "Tauc gap": {"bar": "missed, with an error in a change of 23%, against a bar of 9% and 39% for predicting no change", "least_change_taken_as_resolved": "26%"}, "mean bond length": {"bar": "missed, with an error in a change of 2.7% among films, against a bar of 2% and 22% for predicting no change", "least_change_taken_as_resolved": "4%"}, "mean coordination number": {"bar": "missed, with an error in a change of 13% (15% among films), against a bar of 10% and 69% for predicting no change", "least_change_taken_as_resolved": "17%"}}}, "atoms_in_the_cell": {"Bi": 8, "Ga": 2, "O": 68, "Ta": 14, "Zr": 9}, "density_g_per_cm3": 7.375, "youngs_modulus_gpa": 72.325, "mean_coordination": 5.879, "mean_bond_length_angstrom": 2.1, "formation_energy_ev_per_atom": -2.82, "static_dielectric_constant": 27.246, "refractive_index": 2.205, "tauc_gap_ev": 4.287, "bulk_modulus_gpa": 67.728, "shear_modulus_gpa": 27.354, "electronic_dielectric_constant": 4.646, "hse06_gap_between_levels_at_gamma_ev": 4.361, "failures": [], "structure_from_the_learned_potential": {"cubic_cell_side_angstrom": 11.278, "positions_angstrom": {"Bi": [[5.938, 8.958, 10.206], [6.695, 0.944, 0.008], [10.11, 0.197, 3.734], [1.983, 4.42, 7.017], [3.61, 1.506, 2.119], [1.151, 9.344, 5.177], [7.785, 5.93, 0.085], [10.659, 10.207, 11.222]], "Ga": [[4.402, 4.473, 0.748], [9.245, 11.242, 6.863]], "O": [[1.527, 9.584, 7.47], [10.576, 10.381, 5.59], [1.903, 2.165, 3.48], [10.315, 1.017, 0.191], [10.55, 3.668, 9.792], [7.734, 5.33, 2.543], [6.063, 1.679, 5.402], [3.823, 4.183, 8.974], [4.551, 3.846, 2.514], [4.145, 8.669, 5.504], [3.667, 2.915, 0.082], [1.436, 2.158, 10.5], [6.4, 7.495, 5.919], [0.075, 5.284, 7.582], [3.455, 6.01, 0.706], [5.498, 2.269, 9.639], [6.426, 3.238, 7.451], [11.107, 9.285, 3.292], [2.985, 8.791, 10.491], [9.59, 6.294, 9.882], [0.114, 7.84, 9.234], [3.564, 5.756, 5.747], [8.175, 9.607, 7.173], [3.582, 3.186, 5.204], [10.628, 0.59, 7.878], [5.738, 9.862, 2.434], [2.727, 7.108, 8.097], [2.018, 11.174, 1.155], [4.181, 1.877, 7.615], [9.234, 6.457, 7.256], [6.081, 4.611, 4.941], [7.855, 1.205, 7.463], [8.721, 0.872, 5.234], [5.602, 5.879, 8.068], [8.68, 4.58, 4.915], [6.614, 7.7, 0.768], [7.799, 4.547, 9.333], [9.162, 7.089, 4.509], [2.347, 5.084, 3.369], [4.362, 0.413, 3.912], [6.353, 11.112, 9.292], [6.838, 7.883, 3.357], [0.354, 7.247, 4.938], [4.657, 6.593, 3.514], [7.469, 7.676, 9.572], [9.514, 9.766, 9.602], [1.087, 10.396, 9.877], [2.059, 0.439, 6.122], [0.753, 3.644, 1.418], [5.944, 1.378, 1.987], [7.809, 2.526, 3.56], [6.336, 9.971, 4.79], [7.421, 10.148, 0.28], [8.253, 10.682, 2.869], [0.626, 4.212, 5.298], [0.755, 7.126, 1.926], [3.339, 8.667, 2.798], [9.187, 3.648, 7.153], [10.477, 2.714, 3.528], [9.352, 3.504, 1.062], [3.099, 0.454, 9.357], [5.294, 11.014, 6.866], [9.175, 8.042, 1.87], [10.554, 5.287, 3.259], [1.776, 2.5, 8.112], [5.287, 8.684, 8.012], [4.651, 11.211, 0.169], [5.874, 4.793, 10.951]], "Ta": [[9.656, 4.814, 8.55], [11.125, 2.719, 0.022], [1.755, 8.468, 8.952], [4.952, 8.577, 3.768], [7.447, 9.06, 1.895], [6.395, 9.361, 6.574], [5.913, 4.298, 8.949], [2.93, 10.652, 10.952], [0.889, 3.688, 3.367], [6.022, 1.165, 7.973], [10.575, 7.48, 3.087], [3.26, 2.458, 9.508], [4.312, 4.658, 4.273], [8.983, 3.859, 2.86]], "Zr": [[9.255, 7.968, 8.748], [3.843, 1.219, 5.697], [1.232, 0.461, 7.987], [10.374, 5.659, 5.637], [2.694, 6.78, 2.273], [6.54, 0.56, 3.709], [4.431, 7.077, 6.958], [7.779, 2.801, 5.809], [7.323, 6.211, 4.401]]}}, "structure_relaxed_by_dft": {"cubic_cell_side_angstrom": 11.208, "positions_angstrom": {"Bi": [[5.856, 8.911, 10.178], [6.706, 0.953, 11.184], [10.104, 0.235, 3.683], [2.039, 4.437, 7.011], [3.614, 1.451, 2.061], [1.253, 9.385, 5.148], [7.753, 5.9, 0.08], [10.555, 10.086, 11.186]], "Ga": [[4.358, 4.436, 0.746], [9.191, 11.155, 6.803]], "O": [[1.543, 9.49, 7.417], [10.544, 10.329, 5.558], [1.958, 2.098, 3.596], [10.176, 0.967, 0.267], [10.517, 3.634, 9.751], [7.702, 5.33, 2.559], [5.99, 1.684, 5.379], [3.781, 4.152, 8.935], [4.561, 3.83, 2.511], [4.081, 8.663, 5.464], [3.6, 2.878, 0.096], [1.399, 2.017, 10.429], [6.318, 7.482, 5.877], [0.083, 5.283, 7.543], [3.432, 5.992, 0.645], [5.438, 2.247, 9.582], [6.375, 3.205, 7.408], [11.092, 9.273, 3.216], [2.946, 8.688, 10.471], [9.535, 6.249, 9.822], [0.073, 7.79, 9.168], [3.469, 5.811, 5.643], [8.145, 9.506, 7.128], [3.554, 3.267, 5.251], [10.532, 0.593, 7.867], [5.721, 9.844, 2.415], [2.682, 6.984, 8.067], [1.959, 11.076, 1.19], [4.119, 1.88, 7.541], [9.14, 6.393, 7.18], [6.051, 4.628, 4.946], [7.784, 1.159, 7.39], [8.63, 0.842, 5.16], [5.555, 5.831, 7.966], [8.666, 4.575, 4.908], [6.548, 7.657, 0.787], [7.749, 4.522, 9.281], [9.157, 7.092, 4.473], [2.345, 5.043, 3.291], [4.351, 0.369, 3.891], [6.297, 11.024, 9.218], [6.806, 7.86, 3.36], [0.435, 7.221, 4.854], [4.627, 6.579, 3.451], [7.384, 7.591, 9.518], [9.42, 9.704, 9.529], [1.066, 10.305, 9.816], [2.019, 0.402, 6.072], [0.792, 3.493, 1.442], [5.93, 1.384, 1.955], [7.751, 2.543, 3.548], [6.326, 9.923, 4.77], [7.398, 10.075, 0.252], [8.231, 10.64, 2.814], [0.655, 4.18, 5.291], [0.747, 7.088, 1.821], [3.317, 8.658, 2.75], [9.138, 3.558, 7.133], [10.424, 2.679, 3.544], [9.308, 3.489, 1.055], [3.101, 0.412, 9.281], [5.202, 10.94, 6.806], [9.136, 8.0, 1.83], [10.532, 5.244, 3.236], [1.737, 2.479, 8.061], [5.205, 8.639, 7.979], [4.596, 11.131, 0.18], [5.829, 4.752, 10.88]], "Ta": [[9.614, 4.761, 8.5], [11.032, 2.643, 0.052], [1.735, 8.372, 8.912], [4.93, 8.568, 3.741], [7.43, 9.008, 1.888], [6.34, 9.337, 6.56], [5.857, 4.274, 8.904], [2.865, 10.559, 10.905], [0.933, 3.622, 3.403], [5.947, 1.163, 7.893], [10.57, 7.474, 3.059], [3.208, 2.408, 9.445], [4.296, 4.686, 4.234], [8.949, 3.866, 2.861]], "Zr": [[9.156, 7.914, 8.67], [3.767, 1.272, 5.6], [1.203, 0.446, 7.961], [10.376, 5.677, 5.595], [2.675, 6.766, 2.211], [6.536, 0.566, 3.691], [4.377, 7.056, 6.911], [7.733, 2.795, 5.784], [7.32, 6.206, 4.423]]}}, "run_times": ["r²SCAN response to a field in our DFT code, 8 runs (101 atoms): 39 to 47 s each on one H100.", "r²SCAN+rVV10 relaxation in our DFT code, 4 runs (101 atoms): 58 to 190 s each on 8 vCPUs (AMD EPYC, Intel Xeon).", "r²SCAN+rVV10 force constants in our DFT code, along moves proposed by the learned potential PET-MAD-S 1.6, 4 runs (101 atoms): 171 to 1,457 s each on 8 vCPUs (AMD EPYC, Intel Xeon)."]}